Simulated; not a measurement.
{"material": "amorphous Ge₀.₇Sm₀.₃O₁.₈₅ on GaN", "family": "amorphous insulators on GaN and silicon carbide", "design": {"channel": "GaN", "host": "Ge", "guest": "Sm", "share": 0.3, "nitrogen": 0}, "what": "one periodic stack of amorphous Ge₀.₇Sm₀.₃O₁.₈₅ and GaN(0001), with two interfaces", "formula": "Ga120Sm12Ge28H18N120O83", "method": "Quenched from the melt with the learned potential PET-MAD, and partly relaxed in r²SCAN (our DFT code) with the channel's inner planes held. The barriers use this stack's line-up, HSE06 edges for the channel, and dielectric-dependent PBE0 edges for the vibrating glass. The channel is two mirrored halves, whose backs are capped with hydrogen and face each other across a gap.", "check_against_measurements": {"summary": "Barriers for holes were compared with 18 photoemission values from three groups, mostly of simple oxides on GaN. A change of insulator within one group's values was 0.63 eV off, against 1.03 eV for predicting no change, but among the metal oxides alone it was hardly better than predicting no change. Barriers for electrons failed the same check (1.6 eV off, no better than no change), and oxynitrides, the interface's own dipole and the other properties are unchecked.", "properties": {"barrier for holes": {"bar": "missed, with an error in a change of 0.63 eV, where 0.5 was allowed and predicting no change gives 1.03", "least_change_taken_as_resolved": "0.65 eV"}}, "failed": {"barrier for electrons": "an error in a change of 1.63 eV, against a bar of 0.50 and 1.60 for predicting no change"}}, "known_limit": "Against 12 measured cases on GaN and SiC, ten of this method's conduction edges were within about 0.8 eV, as often high as low. MgO's was about 3 eV too low, and that of an oxide of Al and Ti 1.5 eV too high. So a change in the barrier for electrons between insulators was no better than predicting none. Where our DFT code holds a lanthanide's 4f shell in the core, it uses pslibrary's PAW files with an added f projector. That projector was set by agreement with VASP, so a repeat in VASP isn't wholly independent.", "caveats": ["The learned potential treated Sm as Y. DFT has Sm with its 4f shell in the core, so the edges leave out any 4f levels.", "By our own rule, a cell is partly crystallised if its cations' strongest Bragg peak is over half a perfect crystal's. Glassy ones have 0.15 to 0.4 of it, and some lie between.", "The hybrid's gaps of these glasses can miss those of real films by about 2 eV either way. Silica's is 9.9 eV against a measured 8.9 (Afanas'ev and Stesmans, 2000), and MgO's barriers on GaN are 2.3 eV for holes and 0.1 for electrons, against a measured 1.2 and 2.8 (Supardan and colleagues, 2019)."], "quench_ps": 13.8, "partly_crystallised": false, "strongest_bragg_peak_of_the_cations": 0.183, "barriers_ev": {"electrons": 1.48, "holes": 1.256}, "r2scan_gap_at_one_k_point_ev": 2.221, "largest_force_left_ev_angstrom": 0.152, "structure_from_learned_potential": {"lattice_angstrom": [[9.567, 5.524, 0.0], [-9.567, 5.524, 0.0], [0.0, 0.0, 46.894]], "sites_fractional": [["Ga", 0.0037, 0.5036, 0.5934], ["Ga", 0.1708, 0.8345, 0.5993], ["Ga", 0.0036, 0.0031, 0.5985], ["Ga", 0.169, 0.3374, 0.5962], ["Ga", 0.3368, 0.6713, 0.5971], ["Ga", 0.3307, 0.1665, 0.6013], ["Ga", 0.4984, 0.4997, 0.599], ["Ga", 0.6716, 0.8334, 0.6003], ["Ga", 0.5048, 0.0061, 0.6021], ["Ga", 0.6706, 0.3384, 0.5991], ["Ga", 0.8389, 0.6769, 0.5963], ["Ga", 0.835, 0.1658, 0.5964], ["N", 0.1716, 0.6717, 0.5835], ["N", 0.3371, 0.0033, 0.5865], ["N", 0.169, 0.1705, 0.5853], ["N", 0.3345, 0.5026, 0.5838], ["N", 0.5069, 0.8399, 0.5863], ["N", 0.4982, 0.3319, 0.5862], ["N", 0.6652, 0.6659, 0.585], ["N", 0.8352, 0.998, 0.5845], ["N", 0.6691, 0.1703, 0.5852], ["N", 0.835, 0.5061, 0.584], ["N", 0.0088, 0.8404, 0.5838], ["N", 0.0023, 0.3338, 0.5828], ["Ga", 0.1682, 0.6686, 0.5423], ["Ga", 0.3344, 0.0007, 0.5443], ["Ga", 0.1674, 0.1666, 0.5432], ["Ga", 0.3338, 0.5005, 0.5425], ["Ga", 0.502, 0.8356, 0.544], ["Ga", 0.4992, 0.3326, 0.544], ["Ga", 0.6658, 0.6666, 0.5432], ["Ga", 0.8334, 0.9989, 0.5431], ["Ga", 0.666, 0.1667, 0.5435], ["Ga", 0.8322, 0.5003, 0.5425], ["Ga", 0.002, 0.8346, 0.5427], ["Ga", 0.0002, 0.3326, 0.5418], ["N", 0.0, 0.5, 0.5293], ["N", 0.1667, 0.8333, 0.5293], ["N", 0.0, 0.0, 0.5293], ["N", 0.1667, 0.3333, 0.5293], ["N", 0.3333, 0.6667, 0.5293], ["N", 0.3333, 0.1667, 0.5293], ["N", 0.5, 0.5, 0.5293], ["N", 0.6667, 0.8333, 0.5293], ["N", 0.5, 0.0, 0.5293], ["N", 0.6667, 0.3333, 0.5293], ["N", 0.8333, 0.6667, 0.5293], ["N", 0.8333, 0.1667, 0.5293], ["Ga", 0.0, 0.5, 0.4876], ["Ga", 0.1667, 0.8333, 0.4876], ["Ga", 0.0, 0.0, 0.4876], ["Ga", 0.1667, 0.3333, 0.4876], ["Ga", 0.3333, 0.6667, 0.4876], ["Ga", 0.3333, 0.1667, 0.4876], ["Ga", 0.5, 0.5, 0.4876], ["Ga", 0.6667, 0.8333, 0.4876], ["Ga", 0.5, 0.0, 0.4876], ["Ga", 0.6667, 0.3333, 0.4876], ["Ga", 0.8333, 0.6667, 0.4876], ["Ga", 0.8333, 0.1667, 0.4876], ["N", 0.1667, 0.6667, 0.4739], ["N", 0.3333, 1.0, 0.4739], ["N", 0.1667, 0.1667, 0.4739], ["N", 0.3333, 0.5, 0.4739], ["N", 0.5, 0.8333, 0.4739], ["N", 0.5, 0.3333, 0.4739], ["N", 0.6667, 0.6667, 0.4739], ["N", 0.8333, 1.0, 0.4739], ["N", 0.6667, 0.1667, 0.4739], ["N", 0.8333, 0.5, 0.4739], ["N", 0.0, 0.8333, 0.4739], ["N", 1.0, 0.3333, 0.4739], ["Ga", 0.1667, 0.6667, 0.4322], ["Ga", 0.3333, 1.0, 0.4322], ["Ga", 0.1667, 0.1667, 0.4322], ["Ga", 0.3333, 0.5, 0.4322], ["Ga", 0.5, 0.8333, 0.4322], ["Ga", 0.5, 0.3333, 0.4322], ["Ga", 0.6667, 0.6667, 0.4322], ["Ga", 0.8333, 1.0, 0.4322], ["Ga", 0.6667, 0.1667, 0.4322], ["Ga", 0.8333, 0.5, 0.4322], ["Ga", 0.0, 0.8333, 0.4322], ["Ga", 1.0, 0.3333, 0.4322], ["N", 0.0, 0.5, 0.4185], ["N", 0.1667, 0.8333, 0.4185], ["N", 0.0, 0.0, 0.4185], ["N", 0.1667, 0.3333, 0.4185], ["N", 0.3333, 0.6667, 0.4185], ["N", 0.3333, 0.1667, 0.4185], ["N", 0.5, 0.5, 0.4185], ["N", 0.6667, 0.8333, 0.4185], ["N", 0.5, 0.0, 0.4185], ["N", 0.6667, 0.3333, 0.4185], ["N", 0.8333, 0.6667, 0.4185], ["N", 0.8333, 0.1667, 0.4185], ["Ga", 0.0, 0.5, 0.3768], ["Ga", 0.1667, 0.8333, 0.3768], ["Ga", 0.0, 0.0, 0.3768], ["Ga", 0.1667, 0.3333, 0.3768], ["Ga", 0.3333, 0.6667, 0.3768], ["Ga", 0.3333, 0.1667, 0.3768], ["Ga", 0.5, 0.5, 0.3768], ["Ga", 0.6667, 0.8333, 0.3768], ["Ga", 0.5, 0.0, 0.3768], ["Ga", 0.6667, 0.3333, 0.3768], ["Ga", 0.8333, 0.6667, 0.3768], ["Ga", 0.8333, 0.1667, 0.3768], ["N", 0.1667, 0.6667, 0.3631], ["N", 0.3333, 1.0, 0.3631], ["N", 0.1667, 0.1667, 0.3631], ["N", 0.3333, 0.5, 0.3631], ["N", 0.5, 0.8333, 0.3631], ["N", 0.5, 0.3333, 0.3631], ["N", 0.6667, 0.6667, 0.3631], ["N", 0.8333, 1.0, 0.3631], ["N", 0.6667, 0.1667, 0.3631], ["N", 0.8333, 0.5, 0.3631], ["N", 0.0, 0.8333, 0.3631], ["N", 1.0, 0.3333, 0.3631], ["H", 0.3333, 1.0, 0.3414], ["H", 0.1667, 0.1667, 0.3414], ["H", 0.3333, 0.5, 0.3414], ["H", 0.5, 0.8333, 0.3414], ["H", 0.6667, 0.6667, 0.3414], ["H", 0.6667, 0.1667, 0.3414], ["H", 0.8333, 0.5, 0.3414], ["H", 0.0, 0.8333, 0.3414], ["H", 1.0, 0.3333, 0.3414], ["Ga", 0.0021, 0.4986, 0.0005], ["Ga", 0.1702, 0.8343, 0.0018], ["Ga", 0.9987, 0.9993, 0.9972], ["Ga", 0.169, 0.3318, 0.0011], ["Ga", 0.3355, 0.668, 0.9988], ["Ga", 0.3358, 0.1666, 0.0015], ["Ga", 0.5008, 0.4974, 0.0017], ["Ga", 0.667, 0.8309, 0.0023], ["Ga", 0.5047, 0.0014, 0.001], ["Ga", 0.6697, 0.3322, 0.9994], ["Ga", 0.839, 0.6665, 0.9992], ["Ga", 0.8349, 0.1654, 0.0009], ["N", 0.1705, 0.6659, 0.014], ["N", 0.3371, 0.0007, 0.0139], ["N", 0.1656, 0.163, 0.0137], ["N", 0.3348, 0.5012, 0.0136], ["N", 0.4998, 0.8326, 0.0141], ["N", 0.5043, 0.3339, 0.0141], ["N", 0.6704, 0.6621, 0.0138], ["N", 0.8337, 0.9988, 0.0139], ["N", 0.6699, 0.1672, 0.0145], ["N", 0.8349, 0.4995, 0.0135], ["N", 0.002, 0.8355, 0.0132], ["N", 0.0027, 0.3324, 0.0134], ["Ga", 0.1676, 0.6663, 0.0554], ["Ga", 0.334, 0.0001, 0.0557], ["Ga", 0.1657, 0.1653, 0.0552], ["Ga", 0.3334, 0.5007, 0.0554], ["Ga", 0.4995, 0.833, 0.0555], ["Ga", 0.5012, 0.3336, 0.0556], ["Ga", 0.6677, 0.6657, 0.0556], ["Ga", 0.8342, 0.0002, 0.0553], ["Ga", 0.6672, 0.167, 0.0556], ["Ga", 0.8333, 0.5001, 0.0551], ["Ga", 0.9998, 0.8341, 0.0549], ["Ga", 0.0003, 0.3334, 0.0554], ["N", 0.0, 0.5, 0.069], ["N", 0.1667, 0.8333, 0.069], ["N", 0.0, 0.0, 0.069], ["N", 0.1667, 0.3333, 0.069], ["N", 0.3333, 0.6667, 0.069], ["N", 0.3333, 0.1667, 0.069], ["N", 0.5, 0.5, 0.069], ["N", 0.6667, 0.8333, 0.069], ["N", 0.5, 0.0, 0.069], ["N", 0.6667, 0.3333, 0.069], ["N", 0.8333, 0.6667, 0.069], ["N", 0.8333, 0.1667, 0.069], ["Ga", 0.0, 0.5, 0.1108], ["Ga", 0.1667, 0.8333, 0.1108], ["Ga", 0.0, 0.0, 0.1108], ["Ga", 0.1667, 0.3333, 0.1108], ["Ga", 0.3333, 0.6667, 0.1108], ["Ga", 0.3333, 0.1667, 0.1108], ["Ga", 0.5, 0.5, 0.1108], ["Ga", 0.6667, 0.8333, 0.1108], ["Ga", 0.5, 0.0, 0.1108], ["Ga", 0.6667, 0.3333, 0.1108], ["Ga", 0.8333, 0.6667, 0.1108], ["Ga", 0.8333, 0.1667, 0.1108], ["N", 0.1667, 0.6667, 0.1244], ["N", 0.3333, 1.0, 0.1244], ["N", 0.1667, 0.1667, 0.1244], ["N", 0.3333, 0.5, 0.1244], ["N", 0.5, 0.8333, 0.1244], ["N", 0.5, 0.3333, 0.1244], ["N", 0.6667, 0.6667, 0.1244], ["N", 0.8333, 1.0, 0.1244], ["N", 0.6667, 0.1667, 0.1244], ["N", 0.8333, 0.5, 0.1244], ["N", 0.0, 0.8333, 0.1244], ["N", 1.0, 0.3333, 0.1244], ["Ga", 0.1667, 0.6667, 0.1662], ["Ga", 0.3333, 1.0, 0.1662], ["Ga", 0.1667, 0.1667, 0.1662], ["Ga", 0.3333, 0.5, 0.1662], ["Ga", 0.5, 0.8333, 0.1662], ["Ga", 0.5, 0.3333, 0.1662], ["Ga", 0.6667, 0.6667, 0.1662], ["Ga", 0.8333, 1.0, 0.1662], ["Ga", 0.6667, 0.1667, 0.1662], ["Ga", 0.8333, 0.5, 0.1662], ["Ga", 0.0, 0.8333, 0.1662], ["Ga", 1.0, 0.3333, 0.1662], ["N", 0.0, 0.5, 0.1798], ["N", 0.1667, 0.8333, 0.1798], ["N", 0.0, 0.0, 0.1798], ["N", 0.1667, 0.3333, 0.1798], ["N", 0.3333, 0.6667, 0.1798], ["N", 0.3333, 0.1667, 0.1798], ["N", 0.5, 0.5, 0.1798], ["N", 0.6667, 0.8333, 0.1798], ["N", 0.5, 0.0, 0.1798], ["N", 0.6667, 0.3333, 0.1798], ["N", 0.8333, 0.6667, 0.1798], ["N", 0.8333, 0.1667, 0.1798], ["Ga", 0.0, 0.5, 0.2215], ["Ga", 0.1667, 0.8333, 0.2215], ["Ga", 0.0, 0.0, 0.2215], ["Ga", 0.1667, 0.3333, 0.2215], ["Ga", 0.3333, 0.6667, 0.2215], ["Ga", 0.3333, 0.1667, 0.2215], ["Ga", 0.5, 0.5, 0.2215], ["Ga", 0.6667, 0.8333, 0.2215], ["Ga", 0.5, 0.0, 0.2215], ["Ga", 0.6667, 0.3333, 0.2215], ["Ga", 0.8333, 0.6667, 0.2215], ["Ga", 0.8333, 0.1667, 0.2215], ["N", 0.1667, 0.6667, 0.2352], ["N", 0.3333, 1.0, 0.2352], ["N", 0.1667, 0.1667, 0.2352], ["N", 0.3333, 0.5, 0.2352], ["N", 0.5, 0.8333, 0.2352], ["N", 0.5, 0.3333, 0.2352], ["N", 0.6667, 0.6667, 0.2352], ["N", 0.8333, 1.0, 0.2352], ["N", 0.6667, 0.1667, 0.2352], ["N", 0.8333, 0.5, 0.2352], ["N", 0.0, 0.8333, 0.2352], ["N", 1.0, 0.3333, 0.2352], ["H", 0.3333, 1.0, 0.2569], ["H", 0.1667, 0.1667, 0.2569], ["H", 0.3333, 0.5, 0.2569], ["H", 0.5, 0.8333, 0.2569], ["H", 0.6667, 0.6667, 0.2569], ["H", 0.6667, 0.1667, 0.2569], ["H", 0.8333, 0.5, 0.2569], ["H", 0.0, 0.8333, 0.2569], ["H", 1.0, 0.3333, 0.2569], ["Sm", 0.8708, 0.5434, 0.6599], ["O", 0.5813, 0.6737, 0.9142], ["O", 0.3628, 0.6823, 0.9585], ["O", 0.1908, 0.129, 0.8593], ["Sm", 0.6098, 0.933, 0.6726], ["O", 0.9832, 0.8626, 0.9037], ["O", 0.3468, 0.5308, 0.8025], ["O", 0.1792, 0.3198, 0.9611], ["O", 0.5246, 0.0171, 0.9614], ["O", 0.9243, 0.2615, 0.8933], ["O", 0.1738, 0.818, 0.9626], ["Ge", 0.2286, 0.8216, 0.6725], ["O", 0.3245, 0.5375, 0.7426], ["O", 0.8889, 0.6101, 0.8692], ["Ge", 0.3273, 0.314, 0.947], ["O", 0.2283, 0.6955, 0.7334], ["Ge", 0.5599, 0.8728, 0.84], ["O", 0.4605, 0.4879, 0.6377], ["Ge", 0.1572, 0.0426, 0.6641], ["O", 0.4392, 0.7729, 0.7749], ["O", 0.2766, 0.9938, 0.6831], ["O", 0.9593, 0.973, 0.7419], ["O", 0.1068, 0.2704, 0.8172], ["Ge", 0.2931, 0.6087, 0.7752], ["O", 0.8975, 0.3032, 0.7835], ["Ge", 0.2814, 0.7659, 0.8604], ["O", 0.8153, 0.9494, 0.6856], ["O", 0.1993, 0.2379, 0.7604], ["O", 0.8887, 0.093, 0.8535], ["O", 0.8823, 0.41, 0.8308], ["Ge", 0.0498, 0.6089, 0.724], ["O", 0.1205, 0.5648, 0.7854], ["Ge", 0.939, 0.4832, 0.7961], ["O", 0.3669, 0.7945, 0.8923], ["Sm", 0.9864, 0.168, 0.7714], ["Ge", 0.966, 0.0384, 0.7076], ["O", 0.4784, 0.2541, 0.8684], ["O", 0.7008, 0.2264, 0.7374], ["O", 0.9576, 0.4343, 0.7313], ["Ge", 0.7171, 0.185, 0.7722], ["O", 0.8659, 0.7114, 0.6349], ["O", 0.5437, 0.7852, 0.7164], ["O", 0.958, 0.6806, 0.7432], ["Ge", 0.6758, 0.1699, 0.9469], ["O", 0.3719, 0.2575, 0.8089], ["O", 0.3668, 0.7999, 0.6847], ["Ge", 0.8422, 0.6479, 0.8355], ["O", 0.6743, 0.3151, 0.9605], ["O", 0.1648, 0.3645, 0.639], ["O", 0.0001, 0.4855, 0.6324], ["Ge", 0.3229, 0.1873, 0.7721], ["O", 0.9389, 0.1833, 0.721], ["Ge", 0.0236, 0.6668, 0.9482], ["O", 0.3517, 0.1878, 0.9627], ["O", 0.6896, 0.8928, 0.8156], ["Sm", 0.8071, 0.8159, 0.9288], ["O", 0.8745, 0.6792, 0.9589], ["Sm", 0.5925, 0.3057, 0.8292], ["Sm", 0.3119, 0.3429, 0.7207], ["Ge", 0.3618, 0.6761, 0.7137], ["O", 0.2112, 0.5812, 0.851], ["O", 0.2409, 0.0104, 0.7767], ["O", 0.0709, 0.6754, 0.6883], ["O", 0.6507, 0.7871, 0.9645], ["Sm", 0.997, 0.1748, 0.9315], ["O", 0.6745, 0.5233, 0.8283], ["Ge", 0.6421, 0.505, 0.6997], ["O", 0.6824, 0.3605, 0.6378], ["O", 0.9646, 0.6679, 0.8077], ["O", 0.9515, 0.3733, 0.681], ["O", 0.519, 0.0238, 0.6411], ["Ge", 0.2438, 0.2566, 0.8322], ["O", 0.6929, 0.1468, 0.687], ["Ge", 0.5, 0.6609, 0.9453], ["O", 0.3009, 0.034, 0.9071], ["Sm", 0.0132, 0.3417, 0.8504], ["O", 0.8137, 0.9988, 0.9106], ["O", 0.6006, 0.167, 0.798], ["O", 0.1634, 0.8112, 0.6384], ["O", 0.7343, 0.4154, 0.6945], ["O", 0.396, 0.852, 0.8315], ["Ge", 0.3593, 0.5642, 0.8389], ["O", 0.0107, 0.9981, 0.6381], ["Ge", 0.8456, 0.832, 0.6596], ["O", 0.4657, 0.4857, 0.9601], ["O", 0.2723, 0.2708, 0.9117], ["Ge", 0.8347, 0.2671, 0.711], ["O", 0.8708, 0.1734, 0.6349], ["O", 0.004, 0.8951, 0.6835], ["O", 0.8307, 0.1759, 0.9608], ["Ge", 0.862, 0.9558, 0.8306], ["O", 0.7464, 0.0415, 0.7675], ["Sm", 0.6427, 0.8214, 0.7617], ["O", 0.307, 0.1535, 0.6411], ["O", 0.6438, 0.5571, 0.7353], ["Ge", 0.3335, 0.5186, 0.6512], ["Ge", 0.3218, 0.1694, 0.886], ["O", 0.7808, 0.7285, 0.7766], ["O", 0.1591, 0.8209, 0.8595], ["Ge", 0.0261, 0.7578, 0.8853], ["Sm", 0.3477, 0.8982, 0.928], ["O", 0.5109, 0.7026, 0.8527], ["O", 0.7795, 0.453, 0.7775], ["O", 0.9708, 0.0015, 0.8011], ["O", 0.6257, 0.0145, 0.8634], ["O", 0.4764, 0.3746, 0.6895], ["Sm", 0.5401, 0.2098, 0.6687], ["O", 0.0873, 0.6885, 0.9132], ["O", 0.9688, 0.0023, 0.9589], ["O", 0.6515, 0.1267, 0.9112], ["O", 0.0111, 0.5154, 0.9617], ["O", 0.3394, 0.6642, 0.6363], ["Ge", 0.7794, 0.5894, 0.759], ["Ge", 0.7681, 0.0929, 0.8872], ["O", 0.4408, 0.2775, 0.7459], ["O", 0.7481, 0.659, 0.6807], ["O", 0.1399, 0.1564, 0.6914], ["O", 0.3178, 0.5254, 0.6889], ["Sm", 0.0258, 0.8661, 0.7757], ["Ge", 0.9896, 0.3345, 0.648], ["O", 0.8695, 0.8156, 0.8458], ["O", 0.318, 0.4062, 0.855], ["O", 0.7001, 0.8375, 0.6398]]}, "structure_after_r2scan": {"lattice_angstrom": [[9.567, 5.524, 0.0], [-9.567, 5.524, 0.0], [0.0, 0.0, 46.894]], "sites_fractional": [["Ga", 0.0025, 0.5033, 0.5935], ["Ga", 0.1673, 0.833, 0.6], ["Ga", 0.0015, 0.0035, 0.5981], ["Ga", 0.167, 0.3376, 0.5965], ["Ga", 0.3363, 0.6723, 0.5973], ["Ga", 0.3272, 0.1661, 0.6012], ["Ga", 0.4961, 0.4996, 0.5991], ["Ga", 0.6691, 0.834, 0.5999], ["Ga", 0.502, 0.0065, 0.6016], ["Ga", 0.668, 0.338, 0.599], ["Ga", 0.8356, 0.6777, 0.5958], ["Ga", 0.8333, 0.1657, 0.5965], ["N", 0.1706, 0.672, 0.5837], ["N", 0.333, 0.0021, 0.5866], ["N", 0.1669, 0.1713, 0.5851], ["N", 0.3323, 0.5027, 0.5839], ["N", 0.5051, 0.8407, 0.586], ["N", 0.4958, 0.3318, 0.5861], ["N", 0.6619, 0.6659, 0.5846], ["N", 0.8334, 0.9985, 0.5843], ["N", 0.6677, 0.1706, 0.5851], ["N", 0.8339, 0.5068, 0.5842], ["N", 0.0073, 0.8406, 0.5838], ["N", 0.0006, 0.3334, 0.5828], ["Ga", 0.1683, 0.6689, 0.5425], ["Ga", 0.3335, 0.0004, 0.5444], ["Ga", 0.1672, 0.167, 0.5432], ["Ga", 0.3335, 0.5005, 0.5427], ["Ga", 0.5018, 0.8356, 0.5439], ["Ga", 0.4987, 0.3326, 0.544], ["Ga", 0.6651, 0.6666, 0.5431], ["Ga", 0.8332, 0.9991, 0.543], ["Ga", 0.6659, 0.1667, 0.5435], ["Ga", 0.8321, 0.5005, 0.5426], ["Ga", 0.0021, 0.8348, 0.5428], ["Ga", 0.0002, 0.3325, 0.5418], ["N", 0.0, 0.5, 0.5293], ["N", 0.1667, 0.8333, 0.5293], ["N", 0.0, 0.0, 0.5293], ["N", 0.1667, 0.3333, 0.5293], ["N", 0.3333, 0.6667, 0.5293], ["N", 0.3333, 0.1667, 0.5293], ["N", 0.5, 0.5, 0.5293], ["N", 0.6667, 0.8333, 0.5293], ["N", 0.5, 0.0, 0.5293], ["N", 0.6667, 0.3333, 0.5293], ["N", 0.8333, 0.6667, 0.5293], ["N", 0.8333, 0.1667, 0.5293], ["Ga", 0.0, 0.5, 0.4876], ["Ga", 0.1667, 0.8333, 0.4876], ["Ga", 0.0, 0.0, 0.4876], ["Ga", 0.1667, 0.3333, 0.4876], ["Ga", 0.3333, 0.6667, 0.4876], ["Ga", 0.3333, 0.1667, 0.4876], ["Ga", 0.5, 0.5, 0.4876], ["Ga", 0.6667, 0.8333, 0.4876], ["Ga", 0.5, 0.0, 0.4876], ["Ga", 0.6667, 0.3333, 0.4876], ["Ga", 0.8333, 0.6667, 0.4876], ["Ga", 0.8333, 0.1667, 0.4876], ["N", 0.1667, 0.6667, 0.4739], ["N", 0.3333, 1.0, 0.4739], ["N", 0.1667, 0.1667, 0.4739], ["N", 0.3333, 0.5, 0.4739], ["N", 0.5, 0.8333, 0.4739], ["N", 0.5, 0.3333, 0.4739], ["N", 0.6667, 0.6667, 0.4739], ["N", 0.8333, 1.0, 0.4739], ["N", 0.6667, 0.1667, 0.4739], ["N", 0.8333, 0.5, 0.4739], ["N", 0.0, 0.8333, 0.4739], ["N", 1.0, 0.3333, 0.4739], ["Ga", 0.1667, 0.6667, 0.4322], ["Ga", 0.3333, 1.0, 0.4322], ["Ga", 0.1667, 0.1667, 0.4322], ["Ga", 0.3333, 0.5, 0.4322], ["Ga", 0.5, 0.8333, 0.4322], ["Ga", 0.5, 0.3333, 0.4322], ["Ga", 0.6667, 0.6667, 0.4322], ["Ga", 0.8333, 1.0, 0.4322], ["Ga", 0.6667, 0.1667, 0.4322], ["Ga", 0.8333, 0.5, 0.4322], ["Ga", 0.0, 0.8333, 0.4322], ["Ga", 1.0, 0.3333, 0.4322], ["N", 0.0, 0.5, 0.4185], ["N", 0.1667, 0.8333, 0.4185], ["N", 0.0, 0.0, 0.4185], ["N", 0.1667, 0.3333, 0.4185], ["N", 0.3333, 0.6667, 0.4185], ["N", 0.3333, 0.1667, 0.4185], ["N", 0.5, 0.5, 0.4185], ["N", 0.6667, 0.8333, 0.4185], ["N", 0.5, 0.0, 0.4185], ["N", 0.6667, 0.3333, 0.4185], ["N", 0.8333, 0.6667, 0.4185], ["N", 0.8333, 0.1667, 0.4185], ["Ga", 0.0, 0.5, 0.3768], ["Ga", 0.1667, 0.8333, 0.3768], ["Ga", 0.0, 0.0, 0.3768], ["Ga", 0.1667, 0.3333, 0.3768], ["Ga", 0.3333, 0.6667, 0.3768], ["Ga", 0.3333, 0.1667, 0.3768], ["Ga", 0.5, 0.5, 0.3768], ["Ga", 0.6667, 0.8333, 0.3768], ["Ga", 0.5, 0.0, 0.3768], ["Ga", 0.6667, 0.3333, 0.3768], ["Ga", 0.8333, 0.6667, 0.3768], ["Ga", 0.8333, 0.1667, 0.3768], ["N", 0.1667, 0.6667, 0.3631], ["N", 0.3333, 1.0, 0.3631], ["N", 0.1667, 0.1667, 0.3631], ["N", 0.3333, 0.5, 0.3631], ["N", 0.5, 0.8333, 0.3631], ["N", 0.5, 0.3333, 0.3631], ["N", 0.6667, 0.6667, 0.3631], ["N", 0.8333, 1.0, 0.3631], ["N", 0.6667, 0.1667, 0.3631], ["N", 0.8333, 0.5, 0.3631], ["N", 0.0, 0.8333, 0.3631], ["N", 1.0, 0.3333, 0.3631], ["H", 0.3333, 1.0, 0.3414], ["H", 0.1667, 0.1667, 0.3414], ["H", 0.3333, 0.5, 0.3414], ["H", 0.5, 0.8333, 0.3414], ["H", 0.6667, 0.6667, 0.3414], ["H", 0.6667, 0.1667, 0.3414], ["H", 0.8333, 0.5, 0.3414], ["H", 0.0, 0.8333, 0.3414], ["H", 1.0, 0.3333, 0.3414], ["Ga", 0.9999, 0.4983, 0.9995], ["Ga", 0.1683, 0.8334, 0.003], ["Ga", 0.9945, 0.9947, 0.9977], ["Ga", 0.1637, 0.3279, 0.0001], ["Ga", 0.3317, 0.6662, 0.9993], ["Ga", 0.333, 0.163, 0.001], ["Ga", 0.4972, 0.4948, 0.0014], ["Ga", 0.665, 0.8276, 0.9996], ["Ga", 0.503, 0.9991, 0.0025], ["Ga", 0.6681, 0.3306, 0.9994], ["Ga", 0.8354, 0.6658, 0.9985], ["Ga", 0.8322, 0.1621, 0.9999], ["N", 0.1676, 0.6638, 0.0143], ["N", 0.3357, 0.9998, 0.0145], ["N", 0.1638, 0.1611, 0.0135], ["N", 0.3309, 0.498, 0.0132], ["N", 0.4995, 0.8291, 0.0138], ["N", 0.5012, 0.3315, 0.0136], ["N", 0.6671, 0.6604, 0.0131], ["N", 0.8285, 0.995, 0.0136], ["N", 0.6694, 0.1666, 0.0147], ["N", 0.8331, 0.499, 0.0131], ["N", 0.9986, 0.8317, 0.0137], ["N", 0.9993, 0.331, 0.0128], ["Ga", 0.167, 0.6657, 0.0556], ["Ga", 0.3338, 0.0004, 0.056], ["Ga", 0.1655, 0.1652, 0.055], ["Ga", 0.3326, 0.5, 0.0552], ["Ga", 0.5001, 0.8324, 0.0554], ["Ga", 0.5008, 0.3332, 0.0554], ["Ga", 0.6676, 0.6661, 0.0551], ["Ga", 0.8328, 0.9994, 0.055], ["Ga", 0.6678, 0.1673, 0.0557], ["Ga", 0.8332, 0.5003, 0.0548], ["Ga", 0.9989, 0.8335, 0.0551], ["Ga", 0.9998, 0.3331, 0.0549], ["N", 0.0, 0.5, 0.069], ["N", 0.1667, 0.8333, 0.069], ["N", 0.0, 0.0, 0.069], ["N", 0.1667, 0.3333, 0.069], ["N", 0.3333, 0.6667, 0.069], ["N", 0.3333, 0.1667, 0.069], ["N", 0.5, 0.5, 0.069], ["N", 0.6667, 0.8333, 0.069], ["N", 0.5, 0.0, 0.069], ["N", 0.6667, 0.3333, 0.069], ["N", 0.8333, 0.6667, 0.069], ["N", 0.8333, 0.1667, 0.069], ["Ga", 0.0, 0.5, 0.1108], ["Ga", 0.1667, 0.8333, 0.1108], ["Ga", 0.0, 0.0, 0.1108], ["Ga", 0.1667, 0.3333, 0.1108], ["Ga", 0.3333, 0.6667, 0.1108], ["Ga", 0.3333, 0.1667, 0.1108], ["Ga", 0.5, 0.5, 0.1108], ["Ga", 0.6667, 0.8333, 0.1108], ["Ga", 0.5, 0.0, 0.1108], ["Ga", 0.6667, 0.3333, 0.1108], ["Ga", 0.8333, 0.6667, 0.1108], ["Ga", 0.8333, 0.1667, 0.1108], ["N", 0.1667, 0.6667, 0.1244], ["N", 0.3333, 1.0, 0.1244], ["N", 0.1667, 0.1667, 0.1244], ["N", 0.3333, 0.5, 0.1244], ["N", 0.5, 0.8333, 0.1244], ["N", 0.5, 0.3333, 0.1244], ["N", 0.6667, 0.6667, 0.1244], ["N", 0.8333, 1.0, 0.1244], ["N", 0.6667, 0.1667, 0.1244], ["N", 0.8333, 0.5, 0.1244], ["N", 0.0, 0.8333, 0.1244], ["N", 1.0, 0.3333, 0.1244], ["Ga", 0.1667, 0.6667, 0.1662], ["Ga", 0.3333, 1.0, 0.1662], ["Ga", 0.1667, 0.1667, 0.1662], ["Ga", 0.3333, 0.5, 0.1662], ["Ga", 0.5, 0.8333, 0.1662], ["Ga", 0.5, 0.3333, 0.1662], ["Ga", 0.6667, 0.6667, 0.1662], ["Ga", 0.8333, 1.0, 0.1662], ["Ga", 0.6667, 0.1667, 0.1662], ["Ga", 0.8333, 0.5, 0.1662], ["Ga", 0.0, 0.8333, 0.1662], ["Ga", 1.0, 0.3333, 0.1662], ["N", 0.0, 0.5, 0.1798], ["N", 0.1667, 0.8333, 0.1798], ["N", 0.0, 0.0, 0.1798], ["N", 0.1667, 0.3333, 0.1798], ["N", 0.3333, 0.6667, 0.1798], ["N", 0.3333, 0.1667, 0.1798], ["N", 0.5, 0.5, 0.1798], ["N", 0.6667, 0.8333, 0.1798], ["N", 0.5, 0.0, 0.1798], ["N", 0.6667, 0.3333, 0.1798], ["N", 0.8333, 0.6667, 0.1798], ["N", 0.8333, 0.1667, 0.1798], ["Ga", 0.0, 0.5, 0.2215], ["Ga", 0.1667, 0.8333, 0.2215], ["Ga", 0.0, 0.0, 0.2215], ["Ga", 0.1667, 0.3333, 0.2215], ["Ga", 0.3333, 0.6667, 0.2215], ["Ga", 0.3333, 0.1667, 0.2215], ["Ga", 0.5, 0.5, 0.2215], ["Ga", 0.6667, 0.8333, 0.2215], ["Ga", 0.5, 0.0, 0.2215], ["Ga", 0.6667, 0.3333, 0.2215], ["Ga", 0.8333, 0.6667, 0.2215], ["Ga", 0.8333, 0.1667, 0.2215], ["N", 0.1667, 0.6667, 0.2352], ["N", 0.3333, 1.0, 0.2352], ["N", 0.1667, 0.1667, 0.2352], ["N", 0.3333, 0.5, 0.2352], ["N", 0.5, 0.8333, 0.2352], ["N", 0.5, 0.3333, 0.2352], ["N", 0.6667, 0.6667, 0.2352], ["N", 0.8333, 1.0, 0.2352], ["N", 0.6667, 0.1667, 0.2352], ["N", 0.8333, 0.5, 0.2352], ["N", 0.0, 0.8333, 0.2352], ["N", 1.0, 0.3333, 0.2352], ["H", 0.3333, 1.0, 0.2569], ["H", 0.1667, 0.1667, 0.2569], ["H", 0.3333, 0.5, 0.2569], ["H", 0.5, 0.8333, 0.2569], ["H", 0.6667, 0.6667, 0.2569], ["H", 0.6667, 0.1667, 0.2569], ["H", 0.8333, 0.5, 0.2569], ["H", 0.0, 0.8333, 0.2569], ["H", 1.0, 0.3333, 0.2569], ["Sm", 0.8696, 0.5506, 0.6591], ["O", 0.5326, 0.6444, 0.9113], ["O", 0.3499, 0.6779, 0.9588], ["O", 0.1801, 0.1378, 0.8581], ["Sm", 0.5955, 0.9276, 0.6725], ["O", 0.989, 0.9387, 0.9033], ["O", 0.3042, 0.5327, 0.8012], ["O", 0.1646, 0.305, 0.9603], ["O", 0.5208, 0.0127, 0.9634], ["O", 0.8883, 0.2457, 0.8957], ["O", 0.1724, 0.8243, 0.9639], ["Ge", 0.2084, 0.8194, 0.6739], ["O", 0.301, 0.5426, 0.7434], ["O", 0.8766, 0.6822, 0.8816], ["Ge", 0.3142, 0.3037, 0.9472], ["O", 0.2149, 0.7047, 0.7365], ["Ge", 0.5295, 0.8843, 0.8379], ["O", 0.4564, 0.4869, 0.6377], ["Ge", 0.146, 0.0438, 0.6637], ["O", 0.4199, 0.7839, 0.7766], ["O", 0.2661, 0.9951, 0.6826], ["O", 0.9519, 0.978, 0.7423], ["O", 0.0896, 0.2721, 0.8189], ["Ge", 0.2652, 0.6274, 0.7745], ["O", 0.8834, 0.323, 0.7889], ["Ge", 0.2518, 0.7692, 0.8592], ["O", 0.8111, 0.9525, 0.6858], ["O", 0.1957, 0.2357, 0.7632], ["O", 0.8586, 0.0958, 0.8537], ["O", 0.8559, 0.4233, 0.8361], ["Ge", 0.0341, 0.6108, 0.7273], ["O", 0.0934, 0.5958, 0.7861], ["Ge", 0.9177, 0.5019, 0.8015], ["O", 0.3441, 0.7935, 0.8901], ["Sm", 0.9817, 0.19, 0.7725], ["Ge", 0.957, 0.0441, 0.7085], ["O", 0.4673, 0.2434, 0.8739], ["O", 0.7031, 0.2532, 0.7383], ["O", 0.9644, 0.4357, 0.732], ["Ge", 0.7083, 0.2055, 0.7733], ["O", 0.8536, 0.7154, 0.634], ["O", 0.5254, 0.7852, 0.717], ["O", 0.9327, 0.6754, 0.7448], ["Ge", 0.6699, 0.1631, 0.9479], ["O", 0.3683, 0.2711, 0.8103], ["O", 0.3447, 0.7941, 0.6857], ["Ge", 0.8246, 0.6667, 0.8445], ["O", 0.6708, 0.3113, 0.9605], ["O", 0.1622, 0.3665, 0.6393], ["O", 0.9997, 0.4841, 0.6322], ["Ge", 0.3224, 0.1879, 0.7744], ["O", 0.9345, 0.1898, 0.721], ["Ge", 0.0212, 0.6763, 0.9489], ["O", 0.3431, 0.1768, 0.9616], ["O", 0.663, 0.9113, 0.814], ["Sm", 0.7712, 0.773, 0.9192], ["O", 0.8651, 0.6772, 0.9579], ["Sm", 0.5897, 0.311, 0.8338], ["Sm", 0.3044, 0.3462, 0.7224], ["Ge", 0.3437, 0.6759, 0.7143], ["O", 0.1861, 0.5861, 0.8502], ["O", 0.2363, 0.0123, 0.7805], ["O", 0.0579, 0.6758, 0.6914], ["O", 0.6391, 0.7692, 0.9617], ["Sm", 0.9859, 0.1292, 0.9269], ["O", 0.6604, 0.5309, 0.8394], ["Ge", 0.6347, 0.5108, 0.6996], ["O", 0.6763, 0.3597, 0.6375], ["O", 0.937, 0.677, 0.8149], ["O", 0.9422, 0.3738, 0.681], ["O", 0.5095, 0.0236, 0.6404], ["Ge", 0.2351, 0.2695, 0.8318], ["O", 0.6847, 0.1465, 0.6891], ["Ge", 0.4793, 0.6474, 0.9449], ["O", 0.2463, 0.9971, 0.901], ["Sm", 0.9878, 0.3412, 0.853], ["O", 0.7616, 0.9666, 0.9091], ["O", 0.5821, 0.1744, 0.7979], ["O", 0.1459, 0.7953, 0.6391], ["O", 0.7311, 0.4256, 0.6952], ["O", 0.3644, 0.8614, 0.8304], ["Ge", 0.3349, 0.572, 0.8373], ["O", 0.0039, 0.004, 0.6375], ["Ge", 0.8376, 0.8346, 0.6595], ["O", 0.4523, 0.475, 0.9598], ["O", 0.2564, 0.2564, 0.9119], ["Ge", 0.8292, 0.2722, 0.7116], ["O", 0.8649, 0.1744, 0.6352], ["O", 0.997, 0.889, 0.6816], ["O", 0.822, 0.1625, 0.96], ["Ge", 0.831, 0.9643, 0.8297], ["O", 0.7399, 0.0648, 0.767], ["Sm", 0.629, 0.8363, 0.7623], ["O", 0.2968, 0.1529, 0.6407], ["O", 0.6231, 0.5538, 0.7353], ["Ge", 0.3313, 0.5201, 0.6517], ["Ge", 0.3001, 0.161, 0.8855], ["O", 0.7572, 0.7308, 0.7774], ["O", 0.1264, 0.8203, 0.8575], ["Ge", 0.0552, 0.8367, 0.8901], ["Sm", 0.3498, 0.9043, 0.928], ["O", 0.4884, 0.7142, 0.8492], ["O", 0.7577, 0.4645, 0.7821], ["O", 0.9425, 0.0044, 0.801], ["O", 0.5979, 0.024, 0.8622], ["O", 0.4692, 0.3783, 0.6897], ["Sm", 0.5288, 0.2102, 0.6698], ["O", 0.0859, 0.7268, 0.9144], ["O", 0.9564, 0.9829, 0.9603], ["O", 0.6155, 0.1073, 0.9131], ["O", 0.0118, 0.5238, 0.9607], ["O", 0.3464, 0.6696, 0.6364], ["Ge", 0.7542, 0.5911, 0.7604], ["Ge", 0.734, 0.0812, 0.888], ["O", 0.4356, 0.2724, 0.747], ["O", 0.7325, 0.6655, 0.6808], ["O", 0.1289, 0.155, 0.6914], ["O", 0.311, 0.5286, 0.689], ["Sm", 0.0141, 0.869, 0.7784], ["Ge", 0.9856, 0.3339, 0.6486], ["O", 0.8257, 0.8272, 0.8479], ["O", 0.3106, 0.4205, 0.854], ["O", 0.695, 0.8414, 0.6393]]}, "definitions": "The barrier for holes is the channel's valence edge less the insulator's, and that for electrons is the insulator's conduction edge less the channel's. By our own rule, the glass's valence edge passes over one filled level for every 20 anions, which in oxides usually puts it 0.2 to 0.7 eV under the highest, and with nitrogen can put it further. Its conduction edge passes over up to as many empty levels that are spread over fewer than ten atoms.", "run_times": ["r²SCAN and HSE06 on the channel's crystal in our DFT code (4 atoms): 11 s on 16 vCPUs (Intel Xeon).", "melt, quench and vibrations of the glass with PET-MAD, 6 runs (114 atoms): 2,715 to 2,934 s each on 4 vCPUs (AMD EPYC).", "r²SCAN relaxation of the glass in our DFT code, 6 runs (114 atoms): 329 to 1,053 s each on 16 vCPUs (Intel Xeon).", "levels of the glass in our DFT code, once with HSE06 and twice with dielectric-dependent PBE0, 6 runs (114 atoms): 584 to 788 s each on 16 vCPUs (Intel Xeon).", "melt and quench of the insulator on the channel with PET-MAD, 10 runs (291 atoms): 1,338 to 1,993 s each on 16 vCPUs (AMD EPYC).", "r²SCAN relaxation of the stack in our DFT code, 10 runs (381 atoms): 588 to 1,429 s each on 16 vCPUs (Intel Xeon)."]}